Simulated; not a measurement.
{"formula": "RbCaCoBr5", "space_group": "C2/c", "property": "magnetic ground state among collinear orders", "method": {"name": "r²SCAN+U+rVV10 (U = 2.3 eV on Co)", "program": "dft", "known_error": "On oxides and halides with a U in our tests, it told rightly whether a magnet has a net moment or is an antiferromagnet in 158 of 184, missed measured ordered moments by 0.3 μB on average, and gave an order to 10 of 11 that really have none. Its competing phases and elements may have used any of our builds. Put on one zero, their energies agreed within 0.13 meV per atom in nine of ten, but about one magnetic run in fifty ended in another state."}, "notes": ["The moments are spins alone, and a site's is that within a sphere whose radius is about 0.4 of its atom's shortest bond.", "A label such as Br2 counts that element's sites, in the structure's order.", "In our tests on five chlorides and bromides, the gap in r²SCAN with a U was up to 1.5 eV too narrow."], "caution": "Some of these results are doubtful; see the notes after them.", "structure": {"cell": {"a": 9.349, "b": 12.505, "c": 10.083, "beta": 112.9}, "sites": [["Rb", "4e", 0, 0.3532, 0.25], ["Ca", "4a", 0, 0, 0], ["Co", "4e", 0, 0.6843, 0.25], ["Br", "4e", 0, 0.0891, 0.25], ["Br", "8f", 0.1206, 0.2101, 0.6211], ["Br", "8f", 0.1807, 0.4251, 0.9429]], "relaxed_in": "r²SCAN+U+rVV10 (U = 2.3 eV on Co)", "starting_structure": "a calculated one from the Alexandria database"}, "values": {"magnetic_order": "antiferromagnetic", "kind_of_order_is_decided_in_this_method": false, "net_moment_μB_per_formula_unit": 0.0, "site_moments_μB": {"Co": [2.62, -2.62], "Br2": [0.04, -0.04], "Br3": [0.04, -0.04]}, "list_of_orders": [{"order": "the ground state's order (spins opposed in all of the Co–Co pairs at 5.62 Å and none at 6.83 Å)", "energy_meV_per_magnetic_atom": -0.5}, {"order": "spins opposed in none of the Co–Co pairs at 5.62 Å and all at 6.83 Å", "energy_meV_per_magnetic_atom": -0.5}, {"order": "spins opposed in half of the Co–Co pairs at 5.62 Å and half at 6.83 Å", "energy_meV_per_magnetic_atom": -0.4}, {"order": "spins opposed in half of the Co–Co pairs at 5.62 Å and none at 6.83 Å", "energy_meV_per_magnetic_atom": -0.4}, {"order": "parallel spins", "energy_meV_per_magnetic_atom": 0}]}, "ground_state": {"method": "r²SCAN+U+rVV10", "program": "dft", "energy_above_hull_meV_per_atom": 45}, "notes_on_the_results": {"notes": ["By their coarse meshes of k-points, the list's energies can be several meV off.", "The lowest orders that were compared lie within 1 meV per magnetic atom of each other, so in this method the crystal would order only below about 10 K, if at all, unless other pairs of spins couple more strongly.", "The magnetic order is undecided, since the lowest states are too close to rank with confidence. One of them has a net moment of 3.0 μB per formula unit, and the values are for another. Spins are opposed in all of the Co–Co pairs at 5.62 Å and in none at 6.83 Å. The spins form alternating (100) layers, 4.3 Å apart.", "This is the lowest state found from ten collinear starts. The list's distances and energies, per Co, are from rougher runs with fewer k-points, on the structure relaxed from parallel spins. With the full k-points, and relaxed only where that promised a gain, this state lies 0.5 meV per Co below parallel spins. Relaxing this order promised next to no gain, so its structure is the one to which the parallel start relaxed. The gap depends on the order: in r²SCAN+U+rVV10 and on the same k-points, another state, with a net moment of 3.0 μB per formula unit, has a gap that is 0.16 eV narrower. The list leaves out further states, from −0.3 up.", "The electrons with a U may settle in several states, and this is the lowest that a search found in this cell."]}}